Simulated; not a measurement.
{"formula": "Hf4AuSb", "space_group": "C2/m", "property": "Bader charges", "method": {"name": "r²SCAN, with Bader's analysis of the density", "program": "our DFT code", "known_error": "In our tests on over 100 crystals, our DFT code's and VASP's mean charges of an element differed by 0.01 e in the median, and by about 0.3 e at most, in perchlorates, where our DFT code's match a calculation with all the electrons."}, "notes": ["Sites are numbered by element in the order of the structure's list, and are given only where an element's atoms differ by 0.05 e or more.", "A Bader charge is not an oxidation state: in a salt it's usually smaller, and in an alloy it also counts how the atoms share the space.", "Our own script averages the atoms' charges, and gives any maximum of the density on a bond between two like atoms of a non-metal or metalloid to those atoms.", "Electrons between the atoms, as in an electride, count as an atom's unless the density has a maximum there.", "The values leave out spin–orbit coupling."], "structure": {"cell": {"a": 4.987, "b": 10.207, "c": 4.956, "beta": 93.47}, "sites": [["Hf", "4g", 0, 0.3361, 0], ["Hf", "4h", 0, 0.1625, 0.5], ["Au", "2a", 0, 0, 0], ["Sb", "2d", 0, 0.5, 0.5]], "relaxed_in": "r²SCAN", "starting_structure": "a calculated one from the Alexandria database"}, "values": {"mean_charges_e": {"Hf": 0.74, "Au": -1.67, "Sb": -1.3}, "charges_of_unlike_sites_e": {"Hf1": 0.87, "Hf2": 0.61}, "mean_basin_volumes_Å3": {"Hf": 18.3, "Au": 25.7, "Sb": 26.9}}, "ground_state": {"method": "r²SCAN", "program": "our DFT code", "energy_above_hull_meV_per_atom": 96, "magnetic_order": "none"}, "run_times": {"this_property": ["Our DFT code, r²SCAN single point with Bader charges (6 atoms, 720 k-points): 85 s on 4 vCPUs (Intel Xeon)."]}}